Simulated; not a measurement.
{"formula": "LiYI3", "space_group": "P2_1/m", "property": "relaxed structure and formation energy", "method": {"name": "r²SCAN+rVV10", "program": "our DFT code"}, "notes": ["A learned potential took the relaxation's first steps, and DFT finished it. No distortion of lower symmetry was looked for, except any that an order of spins or orbitals brings, so the crystal may be unstable against one.", "The values with spin–orbit coupling rest on a further run, with no atom moved and the spins started along c. All the others leave it out. In our tests on six compounds, our DFT code and VASP differed by 0.01 eV per atom on average in the coupling's effect on the formation energy.", "The hull is built from a list of measured and predicted phases of these elements, in the same method. Most of those were relaxed by a learned potential and then loosely by DFT, which in a few left the potential's cell as it was.", "In our tests the cohesive energies of 22 transition metals missed by 0.4 eV per atom on average, and a compound carries its elements' errors in proportion.", "A label such as I1 counts that element's sites, in the structure's order.", "The formation energy is relative to bcc Li, hcp Y (ferromagnetic in r²SCAN+rVV10, unlike the real metal; the moments lower that metal by about 40 meV per Y atom) and solid I₂.", "Our list of phases has no other structure of this formula, so none was compared.", "Its gap is called direct or indirect in the zone of the magnetic cell, which is twice as large as the crystal's primitive cell and folds its bands.", "Without a U, the gap in r²SCAN+rVV10 of a compound with moments on an open d shell can be several times too narrow.", "r²SCAN+rVV10 can choose the wrong magnetic order, or give one to a crystal that really has none."], "structure": {"cell": {"a": 7.981, "b": 4.19, "c": 10.28, "beta": 92.85}, "sites": [["Li", "2e", 0.1124, 0.25, 0.3887], ["Y", "2e", 0.4293, 0.25, 0.8653], ["I", "2e", 0.1014, 0.25, 0.6639], ["I", "2e", 0.4453, 0.25, 0.3305], ["I", "2e", 0.7862, 0.25, -0.0068]], "relaxed_in": "r²SCAN+rVV10", "before_relaxation": {"source": "a calculated one from the Alexandria database", "space_group": "P2_1/m", "cell": {"a": 8.086, "b": 4.239, "c": 10.642, "beta": 94.3}, "sites": [["Li", "2e", 0.1069, 0.25, 0.3903], ["Y", "2e", 0.4348, 0.25, 0.8635], ["I", "2e", 0.1082, 0.25, 0.6582], ["I", "2e", 0.4339, 0.25, 0.3205], ["I", "2e", 0.7801, 0.25, 0.0068]]}}, "values": {"formation_energy_eV_per_atom": -1.392, "energy_above_hull_meV_per_atom": 50, "cohesive_energy_eV_per_atom": 3.46, "band_gap_eV": 0.54, "gap_is_direct": false, "least_direct_gap_eV": 0.58, "density_g_per_cm3": 4.61, "volume_Å3_per_atom": 34.33, "magnetic_order": "antiferromagnetic", "kind_of_order_is_decided_in_this_method": true, "net_moment_μB_per_formula_unit": 0.0, "formation_energy_with_spin_orbit_eV_per_atom": -1.375, "band_gap_with_spin_orbit_eV": 0.54, "dimensions_of_bonding": 3, "is_polar": false, "nearest_neighbours_Å": {"Li–I": 2.74, "Y–I": 3.08}, "neighbours": {"Li": "4 I (2 at 2.74, 1 at 2.75 and 1 at 2.83 Å) [LiI₄, with angles of 98, 100, 107 and 124°]", "Y": "6 I at 3.08 to 3.26 Å and 2 Y at 3.61 Å [YI₆ octahedron, angles 81 to 109°]", "I1": "3 Li (2 at 2.74 and 1 at 2.83 Å) and 1 Y at 3.26 Å", "I2": "1 Li at 2.75 Å and 2 Y at 3.11 Å", "I3": "3 Y (1 at 3.08 and 2 at 3.12 Å)"}, "shortest_distances_of_other_pairs_Å": {"Li–Li": 3.64}, "lowest_mixture_of_other_formulas": [{"formula": "YI2", "space_group": "R3m", "share_of_atoms": 0.6, "formation_energy_eV_per_atom": -1.493, "structure_is_from": "Alexandria"}, {"formula": "LiI", "space_group": "Fm-3m", "share_of_atoms": 0.4, "formation_energy_eV_per_atom": -1.365, "structure_is_from": "the Materials Project"}], "energy_above_that_mixture_meV_per_atom": 50}, "notes_on_the_results": {"notes": ["Through its 4 I, Li shares edges with 2 Li, and corners with 2 Li (Li–I–Li 100°) and 5 Y. Through its 6 I, Y shares edges with 4 Y, and corners with 5 Li."], "on_the_method": {"known_error": "On compounds with a large volume per atom in our tests, it missed measured formation enthalpies by 0.06 eV per atom and volumes by 1.7% on average. Its competing phases and elements may have used any of our builds. Put on one zero, their energies agreed within 0.13 meV per atom in nine of ten, but about one magnetic run in fifty ended in another state."}}, "run_times": {"relaxation_and_ground_state": ["The learned potential PET-MAD, first guess at the structure, which DFT may not use (10 atoms): 9 s on 4 vCPUs (AMD EPYC).", "Our DFT code, r²SCAN+rVV10 single point, 8 runs (10 atoms): from 12 s (36 k-points, light settings) to 42 s (36 k-points, spin-polarised, light settings) on 4 vCPUs (Intel Xeon), summing to 3.0 min.", "Our DFT code, r²SCAN+rVV10 single point, 12 runs (spin-polarised): from 10 s (10 atoms, 128 k-points) to 26 s (40 atoms, 12 k-points, light settings) on 16 vCPUs, summing to 3.2 min.", "Our DFT code, r²SCAN+rVV10 relaxation (10 atoms, 60 k-points, spin-polarised, 6 steps): 22 s on 16 vCPUs (Intel Xeon).", "Our DFT code, r²SCAN+rVV10 single point with band energies, 3 runs (20 atoms, spin-polarised): from 26 s (18 k-points, bands at 12 k-points) to 69 s (60 k-points, bands at 78 k-points) on 16 vCPUs (Intel Xeon), summing to 2.3 min.", "Our DFT code, r²SCAN+rVV10+SOC single point with band energies (20 atoms, 18 k-points, bands at 12 k-points): 2.0 min on 16 vCPUs (Intel Xeon).", "Together these used 2.3 vCPU-hours."]}}